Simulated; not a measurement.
{"reaction": "[Bi(OSiMe3)3]2 → 2 Bi(OSiMe3)3", "what": "Splitting the dimer of tris(trimethylsiloxo)bismuth, in the gas", "ligands": {"OSiMe3": "trimethylsiloxo"}, "about": "Each species is calculated as one uncharged molecule in vacuum, in its lowest form found, whatever its form in a real solid, liquid or vapour. Molecules are chosen to fill series, and some have never been made.", "series": ["Splitting the dimer of M(OSiMe3)3, in the gas", "Splitting the dimer of BiZ3, in the gas"], "method": {"program": "The DFT code, in Gaussian basis sets, with all electrons and scalar relativity (X2C).", "structures": "Shapes, conformers and spins were searched with the learned potential OrbMol-v2. The lowest few of each spin were then relaxed in PBE0-D3(BJ), which also gave the harmonic vibrations. That used x2c-TZVPPall on C and H, and the energies' basis on other atoms.", "energies": "Single points on those structures, each with a search for lower electronic states, in x2c-TZVPPall (quadruple zeta from K on) with added diffuse functions, and with no counterpoise correction. Open shells are unrestricted, and so is a singlet where that lowers it. Each species has the spin that is lowest in ωB97M-V, which is the main method. ωB97M(2) is a double hybrid.", "thermal_terms": "An ideal gas at 1 bar, of rigid rotors with PBE0-D3(BJ)'s unscaled harmonic vibrations. The entropy of modes under about 100 cm⁻¹ is damped by Grimme's formula. Only one conformer counts, so entropies and free energies of floppy molecules are rough. All the methods share these terms, and the spin–orbit shift.", "charges_and_bond_orders": "Intrinsic charges and spin populations come from the DFT code's own form of intrinsic atomic orbitals, and bond orders are Wiberg–Mayer indices in similar orbitals.", "spin_orbit_coupling": "Its shift is that of self-consistent two-component PBE0, in a triple-zeta basis with spin–orbit core potentials on heavy atoms. A light degenerate radical has its first-order lowering instead, and a free F, Cl or Br atom has its hydride's shift plus that lowering (an atom's from the DFT code's built-in PBE atom)."}, "check_against_measurements": "This reaction counts as unchecked, as the check had too few cases like it. On 20 measured enthalpies of splitting dimers (halides of Li, Na, K, Al, Ga, In, Sn and Fe, and Al2Me6), ωB97M-V is off by a mean of 5 kJ/mol (3.1%), and passes the marks that were set beforehand.", "check_of_the_search": "Of 139 random reactions that were searched again, with 2.5 times the effort and other random starts, 0 of 263 species and 2 of 32 saddles came out over 4 kJ/mol lower. The largest fall in a barrier was 41 kJ/mol (13%). The reaction enthalpies moved by a mean of 0.1 kJ/mol (0.04%). That leaves out 1 whose repeat hadn't ended.", "products_less_reactants": {"enthalpy_at_298_K_kJ_per_mol": {"ωB97M-V": 101.5, "PBE0-D3(BJ)": 99.1, "r²SCAN-D4": 88.8, "ωB97M(2)": 92.8}, "agreement": "The 4 values agree on its sign. They span 13 kJ/mol, or 13% of ωB97M-V's.", "its_parts_kJ_per_mol": {"ωB97M-V electronic energy": 110.6, "spin–orbit shift": -4.2, "PBE0-D3(BJ) zero-point energy": -4.3, "heating to 298 K": -0.6}, "PBE0-D3(BJ)_entropy_at_298_K_J_per_mol_K": 237, "ωB97M-V_Gibbs_energy_at_1_bar_kJ_per_mol": {"298 K": 31, "500 K": -19, "700 K": -69}, "D3(BJ)_dispersion's_part_of_PBE0's_value_kJ_per_mol": 69.4}, "ceilings_on_the_rate": {"method": "A rough ceiling, as no path was searched: the equilibrium constant, times the rate at which the two products would rejoin if every collision of hard spheres 5 Å across did so, and at most kT/h. A barrier to rejoining, a change of spin or the need to line up makes the real rate lower, perhaps by powers of ten. It's the forward rate alone, in the high-pressure limit, so a small molecule at a reactor's pressure can be far slower, and a surface far faster. The rates aren't checked against measurements, and an error of 10 kJ/mol changes one 8-fold at 300 °C. The methods share their entropies, whose error can be tenfold too, and isn't in the spread.", "200 °C": {"log10_of_the_rate_per_s": {"ωB97M-V": 10.5, "PBE0-D3(BJ)": 10.8, "r²SCAN-D4": 11.9, "ωB97M(2)": 11.4}, "spread_across_methods_in_powers_of_ten": 1.4, "in_ωB97M-V": {"set_by": "the products' parting", "ΔH_kJ_per_mol": 99, "log10_of_the_prefactor_of_exp(−ΔH/RT)_per_s": 21.4}}, "300 °C": {"log10_of_the_rate_per_s": {"ωB97M-V": 12.5, "PBE0-D3(BJ)": 12.7, "r²SCAN-D4": 13.1, "ωB97M(2)": 13.1}, "spread_across_methods_in_powers_of_ten": 0.6, "at the cap that kT/h sets": ["r²SCAN-D4", "ωB97M(2)"], "in_ωB97M-V": {"set_by": "the products' parting", "ΔH_kJ_per_mol": 97, "log10_of_the_prefactor_of_exp(−ΔH/RT)_per_s": 21.3}}, "400 °C": "In every method it's at the cap that kT/h sets, 10^13.1 per s, so the energies don't limit it."}, "species": [{"species": "[Bi(OSiMe3)3]2", "name": "tris(trimethylsiloxo)bismuth dimer", "formula": "C18H54Bi2O6Si6", "spin": "singlet", "starts_relaxed": {"by the learned potential": 92, "by DFT, until clearly higher": 3}, "in_PBE0-D3(BJ)": {"bonds_to_the_centre": [{"ligand": "OSiMe3", "count": 2, "distances_Å": {"Bi–O": 2.035}, "bond_order": 0.72, "relaxed_force_constant_N_per_m": 270, "ligand's_intrinsic_charge_e": -0.51}, {"ligand": "OSiMe3", "count": 2, "binds": "bridging", "distances_Å": {"Bi–O": [2.091, 2.648]}, "sum_of_those_bonds'_orders": 0.78, "ligand's_intrinsic_charge_e": -0.49}, {"ligand": "OSiMe3", "count": 2, "distances_Å": {"Bi–O": 2.081}, "bond_order": 0.64, "relaxed_force_constant_N_per_m": 223, "ligand's_intrinsic_charge_e": -0.55}], "angles_degrees": {"O–Bi–O": [73, 84, 89, 95, 97, 161]}, "distance_between_the_centres_Å": 3.834, "bond_order_between_the_centres": 0.0, "centre's_charge_e": {"intrinsic": 1.54, "Bader": 1.95}, "dipole_moment_D": 0.03, "highest_filled_level_eV": -7.37, "orbital_gap_eV": 6.51, "zero_point_energy_kJ_per_mol": 1815.8, "entropy_at_298_K_J_per_mol_K": 1297, "strongest_harmonic_infrared_bands_[cm⁻¹,km/mol]": [[863, 625], [880, 1142], [923, 1513], [972, 1182], [1272, 434]], "atoms_Å": "Bi 0.000 0.000 0.000; C -4.038 0.600 -0.693; Si -2.944 1.812 0.228; C -3.827 2.405 1.763; C -2.544 3.255 -0.887; O -1.566 1.076 0.729; H -4.977 1.071 -0.997; H -4.290 -0.254 -0.060; H -3.536 0.236 -1.592; H -4.071 1.570 2.424; H -4.758 2.918 1.511; H -3.199 3.101 2.323; H -1.959 4.006 -0.352; H -1.958 2.924 -1.745; H -3.452 3.737 -1.258; C -1.113 1.153 -3.896; Si -0.624 -0.545 -3.305; C 1.193 -0.853 -3.599; C -1.641 -1.817 -4.230; O -0.977 -0.751 -1.689; H -0.525 1.917 -3.387; H -0.941 1.242 -4.972; H -2.171 1.350 -3.712; H 1.798 -0.119 -3.064; H 1.476 -1.854 -3.267; H 1.434 -0.776 -4.663; H -1.370 -2.835 -3.942; H -1.467 -1.716 -5.305; H -2.713 -1.674 -4.066; C 1.243 3.532 0.842; Si 1.587 2.921 -0.897; C 1.070 4.214 -2.145; C 3.421 2.591 -1.081; O 0.758 1.537 -1.180; H 1.601 2.821 1.593; H 1.742 4.485 1.035; H 0.172 3.671 1.004; H 1.634 5.139 -2.002; H 1.255 3.865 -3.164; H 0.008 4.450 -2.058; H 4.009 3.498 -0.921; H 3.647 2.218 -2.083; H 3.762 1.842 -0.362; Bi -2.426 -2.826 -0.910; C 1.618 -3.408 -0.228; Si 0.527 -4.631 -1.138; C 1.405 -5.223 -2.676; C 0.149 -6.073 -0.014; O -0.861 -3.909 -1.632; H 2.563 -3.870 0.070; H 1.859 -2.553 -0.865; H 1.120 -3.046 0.674; H 1.637 -4.389 -3.342; H 2.342 -5.727 -2.428; H 0.779 -5.927 -3.229; H -0.430 -6.834 -0.542; H -0.437 -5.744 0.846; H 1.064 -6.541 0.355; C -1.316 -3.976 2.985; Si -1.800 -2.275 2.395; C -3.615 -1.961 2.693; C -0.776 -1.008 3.318; O -1.449 -2.073 0.779; H -1.903 -4.738 2.473; H -1.490 -4.067 4.060; H -0.257 -4.174 2.803; H -4.224 -2.695 2.162; H -3.896 -0.960 2.358; H -3.853 -2.034 3.757; H -1.047 0.011 3.035; H -0.943 -1.113 4.393; H 0.295 -1.151 3.147; C -5.838 -5.458 0.165; Si -3.998 -5.756 -0.008; C -3.634 -6.369 -1.742; C -3.466 -7.034 1.249; O -3.195 -4.356 0.271; H -6.077 -5.081 1.163; H -6.409 -6.377 0.009; H -6.190 -4.721 -0.562; H -4.118 -7.330 -1.934; H -2.560 -6.493 -1.897; H -3.998 -5.667 -2.498; H -4.013 -7.969 1.106; H -2.400 -7.252 1.172; H -3.666 -6.685 2.265"}}, {"species": "Bi(OSiMe3)3", "name": "tris(trimethylsiloxo)bismuth", "formula": "C9H27BiO3Si3", "spin": "singlet", "starts_relaxed": {"by the learned potential": 48, "by DFT, until clearly higher": 2}, "in_PBE0-D3(BJ)": {"bonds_to_the_centre": [{"ligand": "OSiMe3", "count": 3, "distances_Å": {"Bi–O": 2.038}, "bond_order": 0.73, "relaxed_force_constant_N_per_m": 277, "ligand's_intrinsic_charge_e": -0.5}], "angles_degrees": {"O–Bi–O": [96]}, "centre's_charge_e": {"intrinsic": 1.52, "Bader": 1.88}, "dipole_moment_D": 1.99, "highest_filled_level_eV": -7.54, "orbital_gap_eV": 6.74, "zero_point_energy_kJ_per_mol": 905.7, "entropy_at_298_K_J_per_mol_K": 767, "strongest_harmonic_infrared_bands_[cm⁻¹,km/mol]": [[763, 135], [860, 368], [900, 1669], [974, 311], [1268, 291]], "atoms_Å": "Bi 0.000 0.000 0.000; C 1.763 3.671 -0.979; Si 1.501 2.956 0.725; C 2.947 3.369 1.831; C -0.092 3.639 1.434; O 1.412 1.307 0.670; H 2.639 3.237 -1.466; H 1.907 4.753 -0.928; H 0.892 3.471 -1.606; H 3.872 2.954 1.426; H 3.076 4.451 1.922; H 2.805 2.959 2.833; H -0.052 4.727 1.519; H -0.291 3.235 2.430; H -0.936 3.391 0.785; C 0.569 1.241 -3.963; Si -1.043 1.122 -3.029; C -1.848 -0.525 -3.410; C -2.171 2.533 -3.501; O -0.798 1.247 -1.400; H 1.204 0.388 -3.720; H 0.393 1.241 -5.041; H 1.113 2.153 -3.709; H -2.792 -0.642 -2.872; H -2.060 -0.625 -4.478; H -1.185 -1.348 -3.129; H -1.709 3.492 -3.260; H -2.386 2.523 -4.572; H -3.121 2.473 -2.964; C 3.414 -1.876 0.370; Si 2.856 -1.277 -1.314; C 3.140 -2.591 -2.609; C 3.799 0.275 -1.749; O 1.229 -0.996 -1.284; H 4.481 -2.109 0.374; H 2.876 -2.779 0.669; H 3.243 -1.105 1.125; H 2.796 -2.247 -3.588; H 4.201 -2.838 -2.694; H 2.597 -3.506 -2.366; H 3.669 1.022 -0.964; H 3.450 0.706 -2.689; H 4.867 0.066 -1.849"}}], "notes_on_the_results": {"remarks": ["The dimer is bridged by 2 OSiMe3."]}, "run_times": ["search over shapes, conformers and spins, with the learned potential OrbMol-v2, 2 runs (43 to 86 atoms): 760 to 1,712 s each on 4 vCPUs (AMD EPYC, Intel Xeon).", "PBE0-D3(BJ) relaxations and vibrations, in the DFT code (86 atoms): 180 s on one H200.", "single points in four functionals, with PBE0's charges and bond orders, in the DFT code (86 atoms): 75 s on one H200.", "PBE0-D3(BJ) relaxations and vibrations, in the DFT code (43 atoms): 1,391 s on 16 vCPUs (AMD EPYC).", "single points in four functionals, with PBE0's charges and bond orders, in the DFT code (43 atoms): 436 s on 16 vCPUs (AMD EPYC).", "PBE0 single points without and with spin–orbit coupling, in the DFT code (86 atoms): 95 s on 32 vCPUs (AMD EPYC).", "PBE0 single points without and with spin–orbit coupling, in the DFT code (43 atoms): 45 s on 16 vCPUs (AMD EPYC)."]}